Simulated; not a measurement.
{"material": "amorphous Al₅₀Hf₅₀ oxynitride with 14% N", "family": "amorphous high-κ oxides", "design": {"base": "Hf", "second": "Al", "second_percent": 50, "third": null, "third_percent": 0, "fourth": null, "fourth_percent": 0, "nitrogen": 14}, "nominal_atomic_percent": {"Al": 18.97, "Hf": 18.97, "N": 8.69, "O": 53.37}, "method": "One cell of this glass, which learned potentials quenched from the melt and DFT then relaxed. One cell's values scatter about the glass's. Springs kept the hot anions from pairing. So fast a quench leaves more disorder than a real glass has, and the composition may really crystallise or unmix. VASP then calculated the cells in r²SCAN+rVV10 at one k-point, without spin. A cell counts as relaxed if no force is over 0.15 eV/Å. A learned potential proposes how the ions follow a strain or a field, and directions in which it slides are pinned. That can leave one cell's modulus a fifth too high. The moduli are Voigt's averages, an upper bound. Neighbours are counted within 1.32 times the cation's usual distance to its three nearest anions, and their means are over the cations. The mean bond length averages each kind of bond's median. The formation energy is from the elements' crystals and molecules, whose runs had their own cutoff and k-meshes, with no correction. The electrons' responses are plain r²SCAN's. The spectrum is of independent electrons on a finer mesh, with the empty bands raised by HSE06's shift. Tauc's line is fitted where α is 30,000 to 200,000 per cm, and no gap is given where it ends well below the cells' lowest transitions. The index is at 633 nm, from ε∞ in a finite field, with that spectrum's dispersion.", "check_against_measurements": {"summary": "Against measurements on dense films and bulk glasses of oxides and oxynitrides, this method's mean error, and its root-mean-square error in a change, were: density 1% low and 5% (45 cases); Young's modulus 18% low and 21% (29 cases); index 1% high and 3% (34 cases); dielectric constant κ 3% low and 37% (76 cases); Tauc gap 13% low and 23% (31 cases, and 1 with no value). Over amorphous materials of all sorts, they were 1% high and 2% for 50 bond lengths, and 1% high and 13% for 53 coordination numbers. No formation energy or thermal conductivity was compared.", "properties": {"density": {"bar": "met", "least_change_taken_as_resolved": "12%"}, "Young's modulus": {"bar": "missed, with an error in a change of 21% (23% among films), against a bar of 11% and 64% for predicting no change", "least_change_taken_as_resolved": "26%"}, "refractive index": {"bar": "missed, with an error in a change of 4.1% among films, against a bar of 3.5% and 19% for predicting no change", "least_change_taken_as_resolved": "7%"}, "dielectric constant κ": {"bar": "missed, with an error in a change of 37% (45% among films), against a bar of 15% and 90% for predicting no change", "least_change_taken_as_resolved": "57%"}, "Tauc gap": {"bar": "missed, with an error in a change of 23%, against a bar of 9% and 39% for predicting no change", "least_change_taken_as_resolved": "26%"}, "mean bond length": {"bar": "missed, with an error in a change of 2.7% among films, against a bar of 2% and 22% for predicting no change", "least_change_taken_as_resolved": "4%"}, "mean coordination number": {"bar": "missed, with an error in a change of 13% (15% among films), against a bar of 10% and 69% for predicting no change", "least_change_taken_as_resolved": "17%"}}}, "atoms_in_the_cell": {"Al": 19, "Hf": 19, "N": 9, "O": 53}, "density_g_per_cm3": 7.234, "youngs_modulus_gpa": 170.71, "mean_coordination": 5.579, "mean_bond_length_angstrom": 1.998, "formation_energy_ev_per_atom": -3.19, "static_dielectric_constant": 16.159, "refractive_index": 2.035, "tauc_gap_ev": 4.493, "bulk_modulus_gpa": 157.622, "shear_modulus_gpa": 64.688, "electronic_dielectric_constant": 4.015, "hse06_gap_between_levels_at_gamma_ev": 4.688, "failures": [], "structure_from_the_learned_potential": {"cubic_cell_side_angstrom": 10.393, "positions_angstrom": {"Al": [[4.472, 1.013, 5.694], [0.063, 5.521, 8.509], [9.111, 6.809, 3.482], [4.818, 8.04, 1.787], [9.311, 6.934, 0.422], [5.024, 3.57, 7.887], [7.563, 1.61, 1.657], [3.091, 9.607, 3.934], [4.016, 8.495, 9.387], [8.806, 10.26, 7.415], [3.066, 5.502, 7.944], [7.567, 4.276, 10.204], [1.927, 6.069, 0.344], [2.922, 6.159, 3.512], [0.941, 8.585, 9.154], [3.347, 4.033, 5.151], [4.787, 5.936, 10.122], [1.189, 6.942, 5.624], [6.738, 8.088, 9.082]], "Hf": [[4.612, 0.49, 1.559], [1.281, 8.753, 2.08], [4.255, 7.724, 6.163], [0.987, 1.802, 6.72], [8.302, 3.238, 7.462], [1.987, 1.978, 3.025], [3.22, 0.788, 8.462], [7.827, 9.093, 1.718], [9.855, 3.836, 1.709], [9.604, 0.669, 3.702], [6.654, 2.83, 4.742], [10.161, 0.779, 10.137], [6.578, 9.457, 4.781], [4.721, 3.889, 1.863], [8.466, 7.184, 6.388], [0.001, 4.058, 4.818], [6.184, 6.122, 4.023], [6.222, 0.93, 9.136], [2.165, 3.173, 10.132]], "N": [[4.436, 9.521, 5.242], [0.41, 6.909, 9.763], [4.476, 0.018, 9.919], [10.388, 2.635, 3.361], [3.356, 9.158, 2.031], [9.134, 0.344, 1.542], [1.357, 1.677, 8.801], [5.407, 7.702, 0.078], [1.229, 10.376, 3.412]], "O": [[2.458, 7.847, 4.461], [2.507, 9.204, 8.58], [3.9, 2.714, 9.173], [10.3, 6.39, 6.964], [0.776, 2.116, 0.953], [3.461, 4.864, 0.532], [4.279, 5.853, 5.018], [10.076, 9.629, 8.48], [3.442, 4.056, 6.916], [4.609, 6.53, 2.655], [9.86, 0.723, 5.978], [8.896, 4.58, 8.81], [6.008, 4.829, 0.521], [1.822, 2.83, 5.041], [5.039, 1.295, 7.487], [4.798, 5.297, 8.475], [6.735, 0.298, 0.705], [7.828, 1.816, 3.376], [1.677, 4.765, 8.795], [4.604, 2.716, 5.059], [6.157, 4.255, 3.371], [7.407, 7.202, 2.833], [3.217, 4.229, 3.261], [1.642, 5.408, 4.808], [7.565, 6.906, 8.07], [9.792, 5.188, 3.21], [3.13, 6.879, 9.613], [3.287, 2.249, 1.367], [3.69, 0.92, 3.543], [10.098, 7.55, 4.782], [2.767, 0.872, 6.46], [7.224, 9.785, 8.491], [8.066, 5.9, 4.919], [0.95, 9.582, 0.294], [8.729, 1.452, 8.373], [5.892, 9.337, 2.653], [8.107, 9.148, 6.227], [5.798, 2.202, 1.804], [8.348, 2.856, 0.671], [6.385, 0.92, 5.387], [8.307, 9.503, 3.716], [6.434, 3.68, 6.666], [8.104, 8.119, 10.37], [1.964, 6.767, 2.027], [9.721, 7.773, 1.997], [6.665, 3.041, 9.011], [0.999, 4.584, 0.805], [5.036, 8.216, 7.935], [8.658, 5.357, 0.809], [2.52, 6.873, 6.923], [0.021, 3.565, 6.904], [6.239, 7.547, 5.515], [8.523, 3.3, 5.42]]}}, "structure_relaxed_by_dft": {"cubic_cell_side_angstrom": 10.384, "positions_angstrom": {"Al": [[4.477, 1.014, 5.69], [0.072, 5.503, 8.493], [9.096, 6.801, 3.469], [4.817, 8.03, 1.794], [9.306, 6.927, 0.417], [5.022, 3.572, 7.882], [7.565, 1.605, 1.647], [3.08, 9.609, 3.94], [4.016, 8.505, 9.393], [8.792, 10.245, 7.414], [3.063, 5.486, 7.934], [7.562, 4.281, 10.191], [1.927, 6.061, 0.353], [2.909, 6.15, 3.516], [0.948, 8.571, 9.133], [3.34, 4.031, 5.15], [4.779, 5.943, 10.12], [1.185, 6.938, 5.623], [6.726, 8.076, 9.065]], "Hf": [[4.602, 0.492, 1.553], [1.281, 8.747, 2.087], [4.243, 7.719, 6.169], [0.984, 1.82, 6.717], [8.287, 3.25, 7.454], [2.005, 2.002, 3.035], [3.227, 0.788, 8.441], [7.809, 9.079, 1.709], [9.842, 3.821, 1.696], [9.602, 0.668, 3.713], [6.646, 2.822, 4.732], [10.157, 0.76, 10.136], [6.571, 9.443, 4.768], [4.729, 3.89, 1.863], [8.453, 7.172, 6.377], [10.363, 4.063, 4.809], [6.171, 6.107, 4.034], [6.237, 0.946, 9.137], [2.171, 3.167, 10.13]], "N": [[4.429, 9.517, 5.247], [0.415, 6.896, 9.752], [4.475, 0.014, 9.907], [10.382, 2.631, 3.357], [3.352, 9.145, 2.032], [9.133, 0.346, 1.542], [1.361, 1.673, 8.794], [5.423, 7.707, 0.091], [1.236, 10.376, 3.425]], "O": [[2.468, 7.841, 4.475], [2.513, 9.197, 8.555], [3.915, 2.709, 9.168], [10.29, 6.38, 6.952], [0.768, 2.12, 0.945], [3.46, 4.865, 0.536], [4.274, 5.831, 5.015], [10.07, 9.614, 8.463], [3.438, 4.043, 6.913], [4.603, 6.516, 2.658], [9.848, 0.728, 5.98], [8.897, 4.58, 8.811], [6.004, 4.831, 0.515], [1.814, 2.849, 5.043], [5.056, 1.296, 7.482], [4.784, 5.299, 8.472], [6.731, 0.292, 0.706], [7.819, 1.817, 3.363], [1.684, 4.75, 8.793], [4.595, 2.713, 5.045], [6.158, 4.244, 3.363], [7.392, 7.205, 2.845], [3.208, 4.212, 3.256], [1.643, 5.406, 4.802], [7.554, 6.884, 8.059], [9.782, 5.183, 3.193], [3.131, 6.892, 9.637], [3.288, 2.254, 1.371], [3.699, 0.921, 3.528], [10.086, 7.539, 4.769], [2.767, 0.892, 6.441], [7.213, 9.774, 8.486], [8.054, 5.865, 4.919], [0.958, 9.56, 0.289], [8.689, 1.447, 8.364], [5.877, 9.328, 2.658], [8.099, 9.139, 6.221], [5.803, 2.204, 1.776], [8.332, 2.852, 0.654], [6.378, 0.916, 5.371], [8.299, 9.5, 3.705], [6.42, 3.695, 6.645], [8.106, 8.113, 10.347], [1.951, 6.758, 2.044], [9.704, 7.766, 1.99], [6.663, 3.062, 8.993], [1.004, 4.576, 0.806], [5.036, 8.204, 7.936], [8.649, 5.355, 0.811], [2.511, 6.857, 6.927], [0.009, 3.582, 6.913], [6.223, 7.544, 5.513], [8.516, 3.276, 5.414]]}}, "run_times": ["melt and quench on the learned potential PET-MAD-S 1.6 (with VASP's single points, to correct its pressure), 6 runs (95 to 100 atoms): 3,205 to 7,078 s each on 4 vCPUs (AMD EPYC, Intel Xeon).", "r²SCAN+rVV10 relaxation in VASP, 6 runs (95 to 100 atoms): 270 to 434 s each on 16 vCPUs (AMD EPYC, Intel Xeon).", "r²SCAN response to a field in VASP, 4 runs (98 to 100 atoms): 743 to 1,526 s each on 16 vCPUs (AMD EPYC, Intel Xeon).", "r²SCAN+rVV10 force constants in VASP, 4 runs (98 to 100 atoms): 282 to 608 s each on 16 vCPUs (AMD EPYC, Intel Xeon).", "r²SCAN+rVV10 elastic constants in VASP, 6 runs (95 to 100 atoms): 812 to 1,245 s each on 16 vCPUs (AMD EPYC, Intel Xeon).", "HSE06 levels in VASP, 4 runs (98 to 100 atoms): 133 to 261 s each on 16 vCPUs (AMD EPYC, Intel Xeon).", "r²SCAN optical spectrum in VASP, 4 runs (98 to 100 atoms): 331 to 812 s each on 16 vCPUs (AMD EPYC, Intel Xeon)."]}